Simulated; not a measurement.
{"formula": "CsLiBa2I6", "space_group": "R3", "property": "Bader charges", "method": {"name": "r²SCAN+rVV10, with Bader's analysis of the density", "program": "our DFT code", "known_error": "In our tests on over 100 crystals, our DFT code's and VASP's mean charges of an element differed by 0.01 e in the median, and by about 0.3 e at most, in perchlorates, where our DFT code's match a calculation with all the electrons."}, "notes": ["A Bader charge is not an oxidation state: in a salt it's usually smaller, and in an alloy it also counts how the atoms share the space.", "Our own script averages the atoms' charges, and gives any maximum of the density on a bond between two like atoms of a non-metal or metalloid to those atoms.", "The values leave out spin–orbit coupling.", "The remaining notes are on the crystal's structure and ground state.", "The gap of a halide in r²SCAN+rVV10 is typically 25 to 35% too narrow, by our tests.", "With spin–orbit coupling a gap in r²SCAN+rVV10 is usually too narrow, so it needn't be nearer the real one than the gap without."], "structure": {"cell": {"a": 8.609, "c": 22.846}, "sites": [["Cs", "3a", 0, 0, 0], ["Li", "3a", 0, 0, 0.4684], ["Ba", "3a", 0, 0, 0.2767], ["Ba", "3a", 0, 0, 0.7976], ["I", "9b", 0.0182, 0.3715, 0.2151], ["I", "9b", 0.0344, 0.6161, 0.053]], "relaxed_in": "r²SCAN+rVV10", "starting_structure": "a calculated one from the Alexandria database"}, "values": {"mean_charges_e": {"Cs": 0.82, "Li": 0.92, "Ba": 1.51, "I": -0.79}, "mean_basin_volumes_Å3": {"Cs": 40.8, "Li": 4.7, "Ba": 30.1, "I": 60.0}}, "ground_state": {"method": "r²SCAN+rVV10", "program": "our DFT code", "energy_above_hull_meV_per_atom": 119, "magnetic_order": "none"}, "notes_on_the_results": {"notes": ["The basins leave out 5% of the cell, where the density is under 0.001 electrons per bohr³."]}, "run_times": {"this_property": ["Our DFT code, r²SCAN+rVV10 single point with Bader charges (10 atoms, 98 k-points): 1.7 min on 4 vCPUs (Intel Xeon)."]}}